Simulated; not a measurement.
{"material": "amorphous SiO₂/largely crystalline HfO₂ with an oxide layer of 75% Po and 25% Ga", "family": "dipole layers between amorphous silica and largely crystalline hafnia", "design": {"dopant": "Po", "codopant": "Ga", "share": 25}, "added_cations_1e14_per_cm2": {"Ga": 1.81, "Po": 5.44}, "method": "Learned potentials made this structure. NEP89 quenched the two films, and PET-MAD relaxed them, and then, with every mass set to 25 u, melted the middle of the stack at 5000 K, held it at 3200 K for 4.5 ps, cooled it to 1400 K in 9 ps and then to 100 K, and relaxed it. r²SCAN at 500 eV (PAW, Γ point, dipole correction) then relaxed it for up to 12 steps, towards 0.12 eV/Å. Atoms tagged 0 stayed where the potentials put them, and those tagged 2 moved as one body. The undoped stacks' and crystalline oxides' values were calculated beforehand in the DFT code, with the same PAW files. A threshold shift is the vacuum step of a blank, which is the same stack with a layer of HfO₂, less this stack's.", "check_against_measurements": "This method missed its check: for six elements, differences between mean shifts were 0.32 V off, where 0.25 was allowed and predicting no change gives 0.44. That supports a large change's direction, and not its size. The other quantities are unchecked. No measured shift was compared for Ga. No measured shift was compared for Po.", "limits": "There is no silicon channel, gate metal or fixed charge, and the layer was put at the interface by hand. The potentials have no explicit long-range electrostatics. PET-MAD's energies favour large dipoles more than r²SCAN's do, so it probably exaggerates differences between layers. The slab's free faces can set its gap. The melt's height is fixed by an assumed volume for each oxide, which the added thickness mostly repeats.", "note": "This is one small glass. Its step scatters from glass to glass by 0.6 to 1.2 V, depending on the layer, so only the mean of many is a prediction. A state's shares are as the DFT code divides it among the atoms, and another division would give other shares.", "zero_of_the_shifts": "The blank only adds HfO₂ to HfO₂, which should shift nothing, yet its vacuum step lies 0.26 ± 0.05 V from that of the stack with no layer, for an unknown cause. So the zero of these shifts is unsure by about that much, and those from the blank were mostly more negative than the measured ones.", "threshold_shift_of_all_cells_V": {"mean": -0.705, "standard_error": 0.066, "cells": 123, "mean_from_the_stack_with_no_layer": -0.446}, "r2SCAN": {"vacuum_step_hafnia_less_silica_eV": -0.321, "slab_gap_eV": 3.108, "highest_filled_state_shares": {"Si": 0.0, "O": 0.95, "Hf": 0.05, "Po": 0.0, "Ga": 0.0}, "lowest_empty_state_shares": {"Si": 0.0, "O": 0.46, "Hf": 0.08, "Po": 0.45, "Ga": 0.0}, "threshold_shift_V": -0.075, "largest_force_left_eV_per_angstrom": 0.934, "dopants": {"Ga": {"effective_coordination_number": 3.84, "oxygen_bond_angstrom": 1.836, "share_of_its_oxygens_on_Si": 0.88, "share_of_its_oxygens_on_Hf": 0.25}, "Po": {"effective_coordination_number": 3.99, "oxygen_bond_angstrom": 2.129, "share_of_its_oxygens_on_Si": 0.38, "share_of_its_oxygens_on_Hf": 0.58}}, "Si_O_Si_bridges": 37, "oxygens_on_one_Si": 22, "O_O_bonds": 0}, "structure_from_the_learned_potentials": {"cell_angstrom": [10.5, 10.5, 30.0], "elements": "Si O O Si Si Si Si O O Si Si O Si O O O O O O Si O O Si O O O O Si O Si O Si O O O O O O Si O O O Si O Si O Si Si O Si O Si Si O O Si O O O O O O O Si O Si O O O O O O O O O O Hf O O O O O O Hf Hf O Hf Hf Hf Hf O Hf O O Hf Hf Hf O O O O O O Hf Hf O O O O O O O Hf O O Hf O O O O O Hf O Hf O O O O O O O Hf O Hf O Hf Hf O O O Hf O Hf Hf O O O Po O O Ga Po O O Po O O Ga O Po Po O O O O O Po", "tags": "11100111110010101000110110011010100010101011100001110010100110110111010111121121121111111211121121112122112111212211122121112212122112112111221111111111111111111111111", "positions_angstrom": [[2.35, 2.938, 14.43], [4.13, 4.009, 10.604], [8.635, 8.465, 10.215], [3.596, 3.694, 6.409], [5.059, 10.08, 8.229], [7.381, 3.384, 12.161], [2.55, 6.354, 12.083], [0.383, 1.632, 11.752], [0.764, 3.254, 13.75], [0.999, 0.176, 12.193], [6.963, 6.134, 7.997], [6.933, 4.547, 8.287], [9.181, 9.898, 10.651], [4.485, 0.013, 5.019], [6.571, 2.056, 12.593], [4.47, 0.942, 7.533], [9.454, 1.907, 15.271], [0.477, 1.61, 7.676], [4.698, 9.013, 7.081], [1.615, 8.083, 6.868], [3.725, 5.354, 12.793], [10.351, 5.848, 9.134], [4.222, 6.594, 6.362], [0.276, 4.233, 11.247], [6.212, 4.45, 12.628], [10.227, 4.294, 7.018], [6.672, 10.283, 8.396], [7.408, 7.527, 10.745], [6.007, 8.894, 16.012], [5.058, 1.201, 6.016], [8.924, 3.296, 12.835], [3.952, 9.093, 5.618], [9.981, 0.103, 9.477], [4.401, 7.62, 5.081], [2.312, 8.982, 5.659], [0.42, 6.954, 6.796], [3.328, 2.604, 13.194], [8.428, 6.353, 7.294], [4.226, 2.991, 9.379], [5.656, 6.439, 7.104], [10.28, 9.653, 11.828], [4.059, 3.789, 7.957], [3.601, 0.322, 10.586], [3.302, 1.704, 9.788], [7.132, 3.21, 9.157], [4.502, 2.638, 5.565], [7.608, 0.792, 7.497], [0.862, 3.185, 7.493], [8.03, 2.126, 8.368], [6.515, 3.369, 16.224], [4.697, 0.472, 11.759], [0.936, 4.951, 9.952], [9.959, 5.845, 7.535], [2.048, 3.235, 6.393], [7.954, 0.34, 11.151], [10.395, 0.1, 7.93], [6.771, 6.928, 9.383], [1.39, 3.783, 8.92], [3.802, 5.15, 5.761], [4.225, 9.74, 9.544], [8.06, 8.715, 13.45], [8.996, 0.065, 7.068], [0.26, 0.058, 16.729], [9.321, 0.741, 16.322], [0.916, 9.347, 7.669], [10.492, 3.07, 12.301], [5.75, 2.424, 9.388], [2.526, 7.952, 18.311], [6.688, 1.162, 6.181], [2.082, 5.94, 10.579], [2.917, 7.122, 7.277], [10.087, 8.049, 15.022], [4.725, 8.589, 19.257], [3.668, 2.481, 20.533], [3.994, 5.28, 20.266], [6.768, 0.331, 24.981], [9.481, 3.927, 14.978], [2.18, 0.09, 18.71], [8.698, 6.107, 23.341], [9.186, 4.115, 19.289], [2.394, 8.89, 15.972], [9.962, 4.067, 22.6], [5.043, 3.938, 16.101], [7.815, 2.555, 19.289], [3.654, 5.25, 16.548], [7.108, 3.76, 17.729], [5.835, 10.077, 20.213], [5.25, 6.72, 20.156], [0.238, 2.445, 21.699], [5.295, 5.908, 23.851], [9.716, 9.554, 19.755], [5.588, 2.566, 22.107], [6.235, 8.431, 11.489], [3.608, 9.499, 23.809], [8.412, 5.374, 18.013], [10.415, 6.038, 21.993], [7.634, 7.686, 22.635], [3.95, 10.406, 21.012], [8.817, 1.22, 17.809], [4.745, 6.533, 17.75], [6.68, 4.909, 24.825], [2.209, 10.308, 11.197], [0.4, 7.608, 23.105], [5.528, 9.95, 23.791], [2.748, 8.972, 20.027], [9.157, 7.49, 21.198], [7.442, 2.774, 22.891], [6.131, 6.257, 22.027], [6.533, 3.263, 20.534], [1.187, 8.151, 20.82], [2.02, 2.57, 22.726], [10.272, 6.327, 18.86], [2.772, 0.642, 22.553], [6.093, 7.978, 23.961], [2.341, 1.763, 15.569], [6.432, 0.132, 17.11], [7.17, 6.322, 19.315], [6.413, 0.363, 22.174], [4.654, 4.194, 22.828], [3.755, 7.741, 21.491], [3.541, 6.639, 24.353], [2.924, 4.254, 21.526], [7.133, 9.417, 18.605], [4.216, 8.374, 17.0], [8.576, 9.365, 23.252], [9.92, 0.899, 22.696], [6.541, 1.787, 16.033], [8.932, 2.494, 24.93], [4.238, 6.899, 15.191], [1.868, 5.733, 22.318], [4.488, 1.385, 23.377], [0.176, 0.669, 18.995], [9.308, 5.719, 14.115], [8.21, 1.023, 23.812], [2.853, 4.154, 18.084], [10.31, 9.367, 21.897], [8.334, 4.15, 24.026], [1.129, 4.081, 20.464], [1.172, 0.658, 20.889], [6.841, 8.465, 20.889], [2.491, 7.766, 23.109], [1.486, 9.697, 22.857], [0.824, 4.546, 18.45], [8.367, 8.074, 19.362], [1.625, 5.974, 16.909], [8.236, 10.054, 15.953], [1.322, 6.394, 13.08], [3.216, 2.011, 18.492], [9.938, 4.455, 16.831], [3.538, 7.683, 12.216], [1.724, 0.047, 15.467], [9.844, 7.233, 12.917], [7.784, 3.542, 10.599], [7.546, 4.174, 15.287], [5.101, 6.852, 13.303], [1.126, 2.417, 18.392], [8.631, 7.404, 17.396], [4.528, 3.644, 12.332], [9.428, 1.778, 20.238], [0.804, 7.788, 17.115], [7.954, 8.01, 15.386], [2.57, 4.329, 15.141], [1.312, 0.01, 13.722], [8.06, 6.435, 11.733], [4.491, 10.386, 17.3], [6.211, 1.168, 19.011], [6.513, 10.426, 12.528]]}, "structure_after_r2SCAN": {"cell_angstrom": [10.5, 10.5, 30.0], "elements": "Si O O Si Si Si Si O O Si Si O Si O O O O O O Si O O Si O O O O Si O Si O Si O O O O O O Si O O O Si O Si O Si Si O Si O Si Si O O Si O O O O O O O Si O Si O O O O O O O O O O Hf O O O O O O Hf Hf O Hf Hf Hf Hf O Hf O O Hf Hf Hf O O O O O O Hf Hf O O O O O O O Hf O O Hf O O O O O Hf O Hf O O O O O O O Hf O Hf O Hf Hf O O O Hf O Hf Hf O O O Po O O Ga Po O O Po O O Ga O Po Po O O O O O Po", "tags": "11100111110010101000110110011010100010101011100001110010100110110111010111121121121111111211121121112122112111212211122121112212122112112111221111111111111111111111111", "positions_angstrom": [[2.363, 3.263, 14.537], [4.075, 4.07, 10.535], [8.831, 8.493, 10.231], [3.596, 3.694, 6.409], [5.059, 10.08, 8.229], [7.405, 3.385, 12.262], [2.552, 6.698, 11.846], [0.338, 1.817, 11.98], [0.797, 3.519, 13.882], [0.978, 0.362, 12.368], [6.963, 6.134, 7.997], [6.933, 4.547, 8.287], [9.246, 9.982, 10.667], [4.485, 0.013, 5.019], [6.945, 1.981, 12.895], [4.47, 0.942, 7.533], [9.558, 2.283, 15.511], [0.477, 1.61, 7.676], [4.698, 9.013, 7.081], [1.615, 8.083, 6.868], [3.52, 5.542, 12.626], [10.296, 5.824, 9.136], [4.222, 6.594, 6.362], [0.393, 4.35, 11.317], [6.1, 4.352, 12.631], [10.227, 4.294, 7.018], [6.672, 10.283, 8.396], [7.548, 7.61, 10.712], [5.798, 9.802, 16.414], [5.058, 1.201, 6.016], [8.93, 3.606, 12.931], [3.952, 9.093, 5.618], [10.077, 0.157, 9.501], [4.401, 7.62, 5.081], [2.312, 8.982, 5.659], [0.42, 6.954, 6.796], [3.32, 2.763, 13.337], [8.428, 6.353, 7.294], [4.207, 3.004, 9.361], [5.656, 6.439, 7.104], [10.252, 9.838, 11.95], [4.059, 3.789, 7.957], [3.571, 0.432, 10.594], [3.22, 1.759, 9.73], [7.125, 3.207, 9.18], [4.502, 2.638, 5.565], [7.608, 0.792, 7.497], [0.862, 3.185, 7.493], [8.03, 2.126, 8.368], [6.726, 4.103, 16.504], [4.77, 0.791, 11.631], [0.95, 4.992, 9.933], [9.959, 5.845, 7.535], [2.048, 3.235, 6.393], [7.954, 0.36, 11.08], [10.395, 0.1, 7.93], [6.893, 6.914, 9.408], [1.39, 3.783, 8.92], [3.802, 5.15, 5.761], [4.187, 9.819, 9.563], [7.366, 8.638, 13.876], [8.996, 0.065, 7.068], [0.266, 0.458, 17.027], [9.357, 1.19, 16.635], [0.916, 9.347, 7.669], [10.48, 3.305, 12.459], [5.729, 2.435, 9.397], [2.402, 8.519, 18.702], [6.688, 1.162, 6.181], [2.086, 6.058, 10.412], [2.917, 7.122, 7.277], [9.66, 8.326, 15.291], [4.68, 9.151, 19.608], [3.884, 3.111, 21.028], [4.013, 5.958, 20.564], [6.759, 1.005, 25.331], [9.675, 4.284, 15.32], [2.204, 0.634, 19.069], [8.689, 6.781, 23.691], [9.078, 5.041, 19.976], [2.551, 9.499, 16.274], [9.953, 4.741, 22.95], [5.264, 4.651, 16.363], [7.837, 3.369, 19.706], [3.767, 5.892, 16.358], [7.346, 4.497, 18.003], [5.773, 10.785, 20.558], [5.317, 7.358, 20.633], [0.244, 3.138, 22.044], [5.287, 6.581, 24.201], [9.655, 10.28, 20.195], [5.552, 3.253, 22.426], [6.373, 8.571, 11.338], [3.6, 10.172, 24.159], [8.665, 6.072, 18.452], [10.386, 6.724, 22.38], [7.626, 8.359, 22.985], [3.903, 11.015, 21.335], [8.843, 1.772, 18.087], [4.604, 7.398, 17.428], [6.672, 5.582, 25.175], [2.237, 10.511, 11.405], [0.392, 8.282, 23.455], [5.519, 10.624, 24.141], [2.701, 9.524, 20.422], [9.104, 8.106, 21.5], [7.433, 3.448, 23.241], [6.181, 6.892, 22.386], [6.571, 4.083, 20.918], [1.117, 8.764, 21.186], [2.011, 3.244, 23.076], [10.684, 6.81, 18.963], [2.764, 1.316, 22.903], [6.085, 8.652, 24.311], [2.282, 2.156, 15.72], [6.52, 0.915, 17.497], [7.113, 7.072, 19.536], [6.405, 1.037, 22.524], [4.645, 4.868, 23.178], [3.76, 8.375, 21.874], [3.533, 7.313, 24.703], [2.93, 4.934, 21.87], [7.021, 10.085, 18.947], [4.126, 9.246, 17.514], [8.568, 10.038, 23.602], [9.912, 1.573, 23.046], [6.688, 2.511, 16.39], [8.924, 3.168, 25.28], [4.689, 7.012, 14.73], [1.86, 6.407, 22.668], [4.48, 2.059, 23.727], [0.196, 1.308, 19.332], [9.958, 5.821, 14.152], [8.201, 1.697, 24.162], [3.1, 4.684, 18.101], [10.283, 10.053, 22.292], [8.326, 4.824, 24.376], [1.305, 4.577, 20.66], [1.2, 1.378, 21.208], [6.752, 9.159, 21.273], [2.483, 8.44, 23.459], [1.478, 10.371, 23.207], [1.214, 5.024, 18.562], [8.274, 8.838, 19.736], [1.771, 6.505, 16.906], [8.181, 10.593, 16.248], [1.275, 7.242, 12.664], [3.325, 2.502, 18.936], [10.05, 4.885, 17.207], [3.756, 7.829, 11.852], [1.664, 0.468, 15.639], [9.744, 7.556, 13.222], [7.732, 3.496, 10.663], [7.772, 4.794, 15.481], [5.282, 6.817, 12.87], [1.207, 2.955, 18.582], [8.867, 8.15, 17.927], [4.305, 3.831, 12.282], [9.512, 2.538, 20.488], [0.827, 8.186, 17.436], [7.639, 8.564, 15.86], [2.665, 4.683, 15.166], [1.211, 0.132, 13.918], [8.096, 6.631, 11.889], [4.574, 11.352, 18.033], [6.386, 1.901, 19.491], [6.48, 10.513, 12.445]]}, "run_times": ["melt and quench of 2 cells with the learned potential PET-MAD, 64 runs (167 atoms): 2,151 to 11,276 s each on 4 vCPUs (AMD EPYC, Intel Xeon).", "r²SCAN relaxation, 127 runs (167 atoms): 520 to 3,984 s each on 16 vCPUs (AMD EPYC, Intel Xeon).", "HSE06 single point, 4 runs (167 atoms): 663 to 1,108 s each on 16 vCPUs (AMD EPYC, Intel Xeon)."]}